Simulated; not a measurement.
{"formula": "AgCuBr4", "space_group": "C2/c", "property": "magnetic ordering temperature, exchange couplings and magnons", "method": {"name": "r²SCAN+U+rVV10 (U = 3 eV on Cu) fit to collinear orders' energies, with a classical Monte Carlo", "program": "The DFT code and UppASD 6.0.2", "known_error": "Our tests had too few crystals with such spins to give its error."}, "notes": ["These values belong to the calculated collinear order, which may well not be the real one, and another order would have others.", "The couplings are from the energies of collinear orders, with the relaxed crystal held. 19 runs were made, in cells of up to 24 atoms. The k-meshes have 30 to 64 points. The order's distortion, which is averaged out of the structure, is left out of these runs too. It lowers the calculated order, so the model can understate that order's stability and its ordering temperature.", "The Curie–Weiss temperature is much rougher than an ordering temperature, and can have the wrong sign where couplings compete.", "With the same couplings, quantum spins S would have mean-field and Curie–Weiss temperatures (S + 1)/S times as large as these classical ones.", "With a U the couplings and magnons may still be too strong. Classical spins order too low, which can hide that in the temperature.", "The remaining notes are on the crystal's structure and ground state.", "A non-collinear magnetic order, of which none was calculated, may be lower.", "In our tests on five chlorides and bromides, the gap in r²SCAN with a U was up to 1.5 eV too narrow.", "r²SCAN+U+rVV10 can choose the wrong magnetic order, or give one to a crystal that really has none.", "Where Cu is beyond divalent, the gap and the moments can be false: r²SCAN with a U gave both to LaCuO₃, whose films are paramagnetic metals (Wang et al., arXiv:2504.07369, 2025)."], "caution": "Some of these results are doubtful; see the notes after them.", "values": {"neel_temperature_K": null}, "structure": {"cell": {"a": 7.21, "b": 14.214, "c": 7.278, "beta": 120.02}, "sites": [["Ag", "4e", 0, 0.1811, 0.25], ["Cu", "4e", 0, 0.6838, 0.25], ["Br", "8f", 0.238, 0.1935, 0.754], ["Br", "8f", 0.2308, 0.4378, 0.7489]], "relaxed_in": "r²SCAN+U+rVV10 (U = 3 eV on Cu)", "starting_structure": "a calculated one from the Alexandria database"}, "ground_state": {"method": "r²SCAN+U+rVV10", "program": "dft", "energy_above_hull_meV_per_atom": 12, "magnetic_order": "antiferromagnetic"}, "notes_on_the_results": {"notes": ["The fit is too poor for any of the figures below to be given as a value. Such a misfit comes from couplings of more than two spins, from orbitals that are filled differently in different orders, or from longer couplings than could be fitted.", "They are fitted to E = −Σ J e·e over pairs of unit vectors, so a positive J favours parallel spins. There are 7 couplings, out to 8.0 Å, which take in those of longer bonds. Of the couplings, 5 are too small to tell from none, and taken as none. The fit misses the energies by 4.4 meV per spin, where those energies span 35 meV per spin. The spins are Cu 1.2 μB, by the orders' net moments.", "The chief couplings in meV, each with the first atom's number of such neighbours and how their spins lie: Cu–Cu −6.69 (2 at 7.21 Å, opposed), −5.95 (4 at 7.97 Å, half opposed).", "All of one atom's couplings add up to: Cu +13.4 meV. In such a sum each counts as positive where it favours this order. In the model, parallel spins lie 25 meV per spin above this order, with the structure held.", "Cooled in UppASD, the model ends in a spiral or canted state, 2.6 meV per spin below this order. That gain is 28.3% of the cooled state's energy. In that state the Cu–Cu pairs at 7.97 Å that are parallel in this order have a mean cosine of −0.50, and the Cu–Cu pairs at 7.97 Å that are opposed in this order have a mean cosine of −0.41. The gain is under twice what the fit misses its own energies by, so it doesn't show which state is really lower.", "In a classical Monte Carlo (UppASD) the cooled state orders at 22 K, against 72 K in mean field. That state isn't the collinear order that was calculated. In one direction its order has next to no stiffness, since its layers or chains are hardly coupled or since couplings cancel, and a lone layer or chain of such spins never quite orders. So the Monte Carlo's figure is only an estimate: the temperature at which the order spreads across the finite sample that was simulated, or across one of its layers. Whether and where the real crystal orders would depend on its anisotropy and on quantum fluctuations, which are left out. The Curie–Weiss temperature is −144 K for these classical spins.", "The remaining notes are on the crystal's structure and ground state.", "In its magnetic order, a distortion strains the crystal by up to 0.8% and shifts atoms by up to 0.03 Å, which is averaged out in the structure that is given."]}, "run_times": {"this_property": ["r²SCAN+U+rVV10 single point, 19 runs (spin-polarised): from 15 s (12 atoms, 4×4×4 k-mesh) to 1.9 min (24 atoms, 32 k-points) on 16 vCPUs, summing to 10 min.", "UppASD, classical Heisenberg Monte Carlo temperature scan with the model's ground state (4 spins and 12 couplings per cell, supercells of some thousands of spins): 80 s on 16 vCPUs (Intel Xeon).", "Together these used 3.1 vCPU-hours."]}}